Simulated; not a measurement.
{"formula": "Sb2F7", "space_group": "P2_1/m", "property": "Seebeck coefficient against doping and temperature", "of": {"carriers": "holes"}, "method": {"name": "Boltzmann equation at a constant relaxation time, on HSE06's bands with spin–orbit coupling, as our own script fitted them to its levels and r²SCAN's", "program": "The DFT code and BoltzTraP2 26.3.1", "known_error": "In our only tests with gaps over 1 eV in r²SCAN, on three oxides and TiCoSb, whose gaps reach 2.2 eV, it fell short of all 14 measured coefficients, typically by a third. Our checks add no k-points between the lines that a note describes, so a value can occasionally be off by several times what they show, above all where many bands cross near an edge, as in a supercell."}, "notes": ["Each mass is that of one parabolic band with as many holes and the same conductivity or Seebeck coefficient.", "The values without an axis are for grains of all orientations side by side. In so low a symmetry the axes are the conductivity's principal ones, which are found anew at each doping and temperature.", "While one sign of carrier conducts, the coefficient depends on how the relaxation time changes with energy, and not on its length. The second set of values has scattering in proportion to the density of states, which in doped crystals missed measurements by more, nearly always falling short, and sometimes had the wrong sign.", "Doping only moves the Fermi level in the static crystal's bands, which is crude at 10²¹ per cm³. Phonon drag and polarons are left out, and whether the crystal can be so doped or so heated isn't calculated.", "The remaining notes are on the crystal's structure and ground state.", "The gap of a halide in r²SCAN+rVV10 is typically 25 to 35% too narrow, by our tests."], "caution": "Some of these results are doubtful; see the notes after them.", "values": {"net_doping_per_cm3": [1e+18, 1e+19, 1e+20, 1e+21], "seebeck_coefficient_microvolt_per_K": {"300 K": [620, 422, 228, 71], "600 K": [711, 513, 317, 140], "900 K": [769, 570, 373, 187]}, "seebeck_coefficient_with_scattering_by_density_of_states_microvolt_per_K": {"300 K": [577, 379, 184, 11], "600 K": [655, 457, 260, 82], "900 K": [720, 522, 325, 147]}, "seebeck_coefficient_by_axis_microvolt_per_K": {"best conducting": {"300 K": [620, 422, 229, 74], "600 K": [712, 513, 317, 139], "900 K": [768, 569, 372, 185]}, "second": {"300 K": [608, 410, 214, null], "600 K": [null, null, null, null], "900 K": [null, null, null, null]}, "third": {"300 K": [635, 436, null, 45], "600 K": [680, 481, 284, 96], "900 K": [722, 523, 325, 130]}}, "conductivity_over_relaxation_time_1e18_per_ohm_m_s": {"300 K": [0.011, 0.11, 1.1, 7.9], "600 K": [0.0079, 0.079, 0.77, 6.2], "900 K": [0.006, 0.06, 0.59, 5.1]}, "conductivity_over_relaxation_time_by_axis_1e18_per_ohm_m_s": {"best conducting": {"300 K": [0.021, 0.21, 2.0, 15], "600 K": [0.015, 0.15, 1.5, 12], "900 K": [0.011, 0.11, 1.1, 9.5]}, "second": {"300 K": [0.0067, 0.066, 0.64, null], "600 K": [null, null, null, null], "900 K": [null, null, null, null]}, "third": {"300 K": [0.006, 0.06, null, 3.8], "600 K": [0.004, 0.04, 0.38, 2.6], "900 K": [0.0025, 0.025, 0.24, 1.8]}}, "fermi_level_below_the_valence_band_top_eV": {"300 K": [-0.13, -0.07, 0.0, 0.1], "600 K": [-0.32, -0.2, -0.07, 0.07], "900 K": [-0.53, -0.35, -0.17, 0.03]}, "conductivity_mass_in_electron_masses": {"300 K": [2.5, 2.5, 2.6, 3.6], "600 K": [3.5, 3.6, 3.6, 4.6], "900 K": [4.7, 4.7, 4.8, 5.5]}, "seebeck_mass_in_electron_masses": {"300 K": [2.7, 2.7, 2.6, 2.4], "600 K": [2.7, 2.7, 2.7, 2.8], "900 K": [2.8, 2.8, 2.8, 2.9]}, "highest_power_factor_over_relaxation_time_1e10_W_per_m_K2_s": {"300 K": 6.3, "600 K": 12, "900 K": 18}, "doping_at_that_power_factor_per_cm3": {"300 K": 2e+20, "600 K": 7e+20, "900 K": 1e+21}, "seebeck_coefficient_at_that_power_factor_microvolt_per_K": {"300 K": 164, "600 K": 166, "900 K": 187}, "gap_of_these_bands_eV": 5.35}, "structure": {"cell": {"a": 4.664, "b": 10.726, "c": 10.687, "beta": 95.44}, "sites": [["Sb", "2e", 0.0788, 0.25, 0.4776], ["Sb", "2e", 0.6478, 0.25, 0.0795], ["Sb", "4f", 0.3055, 0.5608, 0.2274], ["F", "2e", 0.3424, 0.25, 0.624], ["F", "2e", 0.3667, 0.25, 0.935], ["F", "2e", 0.8087, 0.25, 0.3344], ["F", "2e", 0.8511, 0.25, 0.7868], ["F", "4f", 0.0905, 0.0091, 0.7829], ["F", "4f", 0.1367, 0.6246, 0.4476], ["F", "4f", 0.2434, 0.5803, 0.0414], ["F", "4f", 0.2955, 0.1241, 0.4062], ["F", "4f", 0.367, 0.129, 0.1512]], "relaxed_in": "r²SCAN+rVV10", "starting_structure": "a calculated one from the Materials Project"}, "ground_state": {"method": "r²SCAN+rVV10", "program": "dft", "energy_above_hull_meV_per_atom": 0, "magnetic_order": "none"}, "notes_on_the_results": {"notes": ["The bands are r²SCAN's, corrected by a fit to HSE06's own levels at 36 k-points. Near the edges the fit misses a point that is left out of it by about 3 meV, on average.", "The bands have a gap of 5.35 eV, against a gap of 4.50 eV in r²SCAN with spin–orbit coupling.", "Within 0.3 eV of their top, the valence bands have maxima at the zone-boundary point k = (0.5, 0, 0) (one valley), at the zone-boundary point k = (0.5, 0, −0.5) (one valley, 0.10 eV lower), at the zone-boundary point k = (0.5, 0, 0) (one valley, 0.12 eV lower) and at the zone-boundary point k = (0.5, 0, 0) (one valley, 0.17 eV lower). Here k is in the reciprocal axes of the conventional cell. Valleys with a barrier of under 15 meV between them count as one. Where two bands cross, the interpolation can make the crossing look like a valley.", "The sums count the calculated bands' states within 1.2 eV of the band edges, with BoltzTraP2's limit on the Fermi function's argument (fd._FD_XMAX) set to 60. For the second set, our script finds the mean squared velocity at each energy in bins of 0.005 meV, on up to eight randomly shifted k-meshes.", "BoltzTraP2 interpolated the bands from 350 k-points that symmetry leaves distinct, and misses further points near the edges by about 1 meV. The crystal's lattice planes lie up to 10.7 Å apart, so each k-point near a band edge was put on a line of 12 across the zone, at right angles to those planes. As a check, the sums were repeated with lines of half as many, and with a Fourier series that is smoother from one line to the next, each time with other random shifts. That changes the given tables of Seebeck coefficients and conductivities by 5% or less, with a coefficient's size taken as at least 86 μV/K and at most 500. Any that it changes by over 5%, or doesn't give, is null, as is an axis's coefficient wherever its conductivity is. So is any mass or power factor that rests on one, or itself changes by over 10%, or whose best doping isn't settled.", "The highest power factor is sought among the dopings of 10¹⁷ to 10²¹ per cm³ that give the coefficient the carriers' own sign, and leave the Fermi level within 0.5 eV of the gap. At 900 K it is still rising at one of those limits."]}, "run_times": {"this_property": ["r²SCAN single point, 2 runs (36 atoms): 13 s (20 k-points) and 61 s (72 k-points) on 4 vCPUs.", "r²SCAN single point with band energies (36 atoms, 20 k-points, bands at 75 k-points): 3 s on one H100 GPU.", "r²SCAN single point with band energies (36 atoms, 20 k-points, bands at 10 k-points): 31 s on 4 vCPUs (Intel Xeon 6975P-C).", "r²SCAN+SOC single point with band energies, 7 runs (36 atoms, 20 k-points): from 33 s (bands at 26 k-points) to 99 s (bands at 39 k-points) on 16 vCPUs, summing to 7.9 min.", "Gaussian-process model of a hybrid's correction to the bands, 3 runs: 1 to 2 s each on 4 vCPUs (Intel Xeon), summing to 4 s.", "HSE06+SOC single point with band energies, 5 runs (36 atoms, 8 k-points, bands at 6 k-points, light settings): 2.0 to 4.7 min each on 32 vCPUs, summing to 17 min.", "r²SCAN+SOC single point with band energies, 5 runs (36 atoms, 20 k-points): from 97 s to 3.0 min (both of those: bands at 41 k-points) on 16 vCPUs (Intel Xeon), summing to 10 min.", "BoltzTraP2, band interpolation and Boltzmann transport, 3 runs (36 atoms, 10 bands): from 12 s (176 irreducible k-points) to 15 s (350 irreducible k-points) on 4 vCPUs (Intel Xeon), summing to 42 s.", "BoltzTraP2, band interpolation and search for valleys (36 atoms, 10 bands, 148 irreducible k-points): 2 s on 4 vCPUs (Intel Xeon).", "Together these used 14 vCPU-hours and 3 s of an H100."]}}